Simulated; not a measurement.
{"step": "Ta(CH3)3Cl* → Ta(CH3)3* + Cl*", "face": "TaSi₂(10-12)", "about": "Part of a network of reactions for the thermal atomic layer deposition of TaSi2 on itself. The slab was cut from the crystal at rev-vdW-DF2's lattice (a = 4.800, c = 6.586 Å), and is 7.6 Å thick, with its lowest 52% of atoms held and Si outermost. In rev-vdW-DF2 it had the lowest surface energy of 24 endings of 6 low-index faces that aren't polar, each in its smallest cell, at chemical potentials midway between those of the film's equilibria with its two neighbouring solids. In rev-vdW-DF2's tests of this slab with Cl, CO and an adatom, a finer k-mesh than the energies' moved an energy of adsorption by up to 0.009 eV (0.6%), a wider cell (where the site was the same) by 0.01 eV (0.7%), and more held layers by 0.06 eV (3.8%), where the percentages are of those energies' mean size.", "method": "Plane-wave PAW DFT in our DFT code. rev-vdW-DF2 made the structures and vibrations, from starts that learned potentials proposed, and r²SCAN+rVV10, optB88-vdW and RPBE are single points on those structures. optB88-vdW is close kin to rev-vdW-DF2, so their agreement shows little, and RPBE has no dispersion, so it binds large fragments too weakly. A star marks what is adsorbed. Each fragment is alone in its cell on a clean face, where a film that grows is crowded and rough. Energies are electronic, with no zero-point energy unless they say so. The slab is Ta27Si60, with its lowest 45 atoms held, in a cell of 1.53 nm² by 25 Å, with a dipole correction. Its k-mesh is 2×2 shifted for structures and 3×3 shifted for energies, which are extrapolated from a Gaussian smearing of 0.2 eV. Each energy had a search for lower electronic states. rev-vdW-DF2's also tested for a magnet, and the other methods have spin only where it found one. Wavenumbers are with the slab held still, so by the reduced mass the stretch of a bond to one of its atoms is too low, by up to about half where that atom is much the lighter. Reactants and products are each at their lowest found, and apart, from runs that aren't among those timed here. Atoms count as bonded within 1.22 times the sum of their covalent radii plus 0.1 Å, and hollows of different stacking aren't told apart.", "search": "The learned potential PET-MAD began 18 scans and 40 guesses with the bonds half made, and refined the lowest, which it also tried at 24 other places. Another learned potential climbed from 32 copies of the lowest tops. DFT tried 3 of the lowest paths, and a lower one may exist. Moves between sites and conformers are taken to be faster than the step. One calculator jumped between all these structures, which is the likely cause of any warning on its trajectory's energy.", "known_errors": ["Against 15 barriers of small molecules on Ru, Rh, Ir and NiAl, derived from measurements (three are those of functionals that match molecular beams, one of them RPBE), the mean absolute error was 0.41 eV (46% of the mean size) in rev-vdW-DF2, 0.50 (55%) in r²SCAN+rVV10, 0.35 (39%) in optB88-vdW and 0.16 (18%) in RPBE. On average rev-vdW-DF2 put the 7 from the gas 0.56 eV (77%) too low, the 5 splittings on the surface 0.29 eV (31%) too low and the 3 recombinations 0.28 eV (22%) too high. In rev-vdW-DF2, 29 differences between them of over 0.2 eV (0.87 on average) were 58% off, and 86% had the right sign. So rev-vdW-DF2 missed our pass mark (0.2 eV and 25%, with differences under 50% off and 85% right in sign). RPBE met it. Trends between faces are barely tested. No measured case had a halogen, a precursor or a large ligand, or was on Mo or a silicide.", "In all 26 whole reactions that were checked against tabulated enthalpies (of metal halides, carbonyls and RuO₄), all four methods put the way from the gaseous precursor to the film too far uphill, by a mean 1.6 to 1.9 eV a molecule (47% to 57% of the mean size). Their spread doesn't show this error, and how it's shared among the steps is unknown.", "A random 162 steps were searched again on PET-MAD alone, about three times as hard and from another seed. In rev-vdW-DF2 its top was over 0.1 eV lower (about 14% of a typical barrier) in 24, and that much higher in 11. Only 10 of the lower ones were converged saddles that lead to the products, and those were at most 0.5 eV lower.", "As a test of the program alone, VASP made r²SCAN+rVV10 single points on the same structures for 1099 steps of smaller fragments without spin. Its barriers differed from our DFT code's by a mean 0.004 eV (0.6% of their mean size), and by at most 0.03."], "outcome": "The top is a saddle that was converged on DFT's forces, with a negative curvature along its mode. DFT relaxations from its two sides gave the structures before and after it. Those could stop at 0.05 eV/Å, so either may be a shelf and no true minimum.", "top_above_the_reactants_eV": {"rev-vdW-DF2": 0.35, "r²SCAN+rVV10": 0.35, "optB88-vdW": 0.37, "RPBE": 0.7, "range": "0.35 eV, 79% of their mean size (0.02 eV without RPBE)"}, "reaction_energy_eV": {"rev-vdW-DF2": -0.64, "r²SCAN+rVV10": -0.84, "optB88-vdW": -0.6, "RPBE": -0.54, "range": "0.30 eV, 46% of their mean size (0.24 eV without RPBE)", "signs": "agree"}, "rates": {"about": "By transition-state theory, at kT/h over the highest in free energy of the top and the two sides, with no tunnelling, diffusion or count of equivalent paths. Where two fragments meet, a constant is per site, and is to be multiplied by both coverages. The adsorbate's atoms vibrate harmonically on a rigid slab, with imaginary modes and those under 50 cm⁻¹ raised to that, which understates the entropy of what is loosely bound.", "°C": [200, 300, 400], "forward": {"rev-vdW-DF2_zero_point_change_to_the_top_eV": -0.02, "rev-vdW-DF2_prefactor_over_the_top_at_300_°C_per_s": "4.4e+11", "log10_rate_constant_per_s": {"rev-vdW-DF2": [8.1, 8.7, 9.1], "r²SCAN+rVV10": [8.1, 8.7, 9.1], "optB88-vdW": [7.9, 8.6, 9.0], "RPBE": [4.4, 5.7, 6.5], "range": [3.7, 3.0, 2.6], "range_without_RPBE": [0.2, 0.1, 0.1]}}, "backward": {"rev-vdW-DF2_zero_point_change_to_the_top_eV": 0.01, "rev-vdW-DF2_prefactor_over_the_top_at_300_°C_per_s": "1.6e+12", "log10_rate_constant_per_s": {"rev-vdW-DF2": [1.5, 3.4, 4.7], "r²SCAN+rVV10": [-0.6, 1.6, 3.2], "optB88-vdW": [1.8, 3.6, 4.9], "RPBE": [-1.1, 1.2, 2.9], "range": [2.9, 2.4, 2.0], "range_without_RPBE": [2.4, 2.0, 1.7]}}}, "in_rev-vdW-DF2": {"apart": {"Ta(CH3)3Cl*": "Ta to 5 Si and 2 Ta; C to 1 Ta; H to 1 Ta; Cl to 1 Si", "Ta(CH3)3*": "Ta to 4 Si and 2 Ta; C to 1 Ta (×2); H to 1 Ta (×2)", "Cl*": "Cl to 1 Si and 1 Ta"}, "along_the_path": {"before": {"eV_against_the_top_on_the_structures_mesh": -0.22, "parting_Ta1–Cl14_Å": 2.53, "bonded": "Ta to 3 Si and 3 Ta; C to 1 Ta (×2); H to 1 Ta (×2); Cl to 1 Ta"}, "top": {"eV_against_the_top_on_the_structures_mesh": 0.0, "parting_Ta1–Cl14_Å": 3.11, "bonded": "Ta to 3 Si and 3 Ta; C to 1 Ta (×2); H to 1 Ta (×2); Cl to 1 Ta"}, "after": {"eV_against_the_top_on_the_structures_mesh": -0.23, "parting_Ta1–Cl14_Å": 3.79, "bonded": "Ta to 3 Si and 3 Ta; C to 1 Ta (×2); H to 1 Ta; Cl to 1 Si and 1 Ta"}}, "at_the_top": {"bonds_to_the_slab_Å": {"Ta1–Si(s)": [2.47, 2.48, 2.97], "Ta1–Ta(s)": [3.15, 3.31, 3.31], "C2–Ta(s)": [2.68], "H4–Ta(s)": [2.13], "C6–Ta(s)": [2.48], "H9–Ta(s)": [2.25], "Cl14–Ta(s)": [2.56]}, "own_bonds_Å": {"Ta1–C2": 2.25, "C2–H4": 1.14, "Ta1–C6": 2.27, "Ta1–C10": 2.2}, "bader_charge_e": -0.5, "bader_charges_e": {"Ta1": 1.55, "C2": -0.46, "C6": -0.56, "C10": -0.42, "Cl14": -0.61}, "work_function_eV": {"clean": 4.94, "with_it": 4.75}, "d_band_centre_of_the_bonded_atoms_when_clean_eV": 0.61, "largest_move_of_a_slab_atom_Å": 0.35, "wavenumbers_cm-1": "124i 78 99 105 112 153 171 193 218 222 238 305 322 345 365 398 430 466 491 568 598 628 640 681 1156 1199 1261 1280 1308 1363 1381 1391 1407 2486 2738 2857 2909 2918 2976 2984 2992 3006", "structure_Å": "Ta1 0.00 0.00 1.08; C2 -1.89 -1.14 1.55; H3 -2.60 -0.43 2.02; H4 -2.57 -1.80 0.92; H5 -1.57 -1.89 2.29; C6 2.14 -0.30 1.77; H7 2.39 0.64 2.28; H8 1.73 -1.03 2.51; H9 3.12 -0.78 1.52; C10 -0.34 0.60 3.16; H11 -0.49 -0.28 3.82; H12 0.47 1.21 3.58; H13 -1.27 1.20 3.21; Cl14 0.91 2.97 1.25; Si(s) 0.28 -0.30 -1.86; Ta(s) -2.05 -1.40 -1.11; Ta(s) 1.14 2.15 -1.17; Ta(s) 2.54 -0.71 -0.65; Si(s) -1.48 1.28 -0.43; Si(s) 0.28 -2.23 0.03"}}, "notes_on_the_results": {"doubts": ["Ta(CH3)3* moves an atom of the slab by 0.77 Å, so it doesn't simply lie on the face as that was cut."]}, "run_times": ["a search for a fragment's poses with the learned potential PET-MAD (101 atoms): 934 s on 16 vCPUs (AMD EPYC).", "a search for a step's saddles with the learned potential PET-MAD (101 atoms): 955 s on 16 vCPUs (AMD EPYC).", "rev-vdW-DF2 search for a saddle and its ends in our DFT code, with the learned potential PET-MAD choosing the steps (101 atoms): 1,278 s on 16 vCPUs (AMD EPYC).", "rev-vdW-DF2 relaxation of a slab in our DFT code (87 atoms): 36 s on 16 vCPUs (AMD EPYC).", "rev-vdW-DF2 single point on a slab in our DFT code, with a search for lower electronic states, 3 runs (87 to 101 atoms): 24 to 328 s each on 16 vCPUs (AMD EPYC).", "r²SCAN+rVV10 single point on a slab in our DFT code, with a search for lower electronic states, 2 runs (87 to 101 atoms): 135 to 227 s each on 16 vCPUs (AMD EPYC).", "optB88-vdW single point on a slab in our DFT code, with a search for lower electronic states, 2 runs (87 to 101 atoms): 43 to 115 s each on 16 vCPUs (AMD EPYC).", "RPBE single point on a slab in our DFT code, with a search for lower electronic states, 2 runs (87 to 101 atoms): 48 to 169 s each on 16 vCPUs (AMD EPYC, Intel Xeon).", "searches for saddles and their ends with a learned potential, and not DFT (101 atoms): 56 s on one shared H100.", "rev-vdW-DF2 force constants of an adsorbate by finite differences in our DFT code, 3 runs (101 atoms): 423 to 876 s each on 16 vCPUs (AMD EPYC)."]}